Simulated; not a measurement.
{"formula": "RbSn2(PO4)3", "space_group": "R-3", "property": "point defect", "of": {"defect": "Ba on Rb's site", "site": ["Rb", "3a", 0, 0, 0]}, "method": {"name": "HSE06 supercell at one k-point, with the atoms held where r²SCAN left them after a search in PBEsol, and corrected for its size", "program": "VASP 6.6.1, with our DFT code for the band gap and the permittivities, and pydefect 0.10.1 for the correction"}, "notes": ["Charges from +1 to −1 were calculated, in a supercell of 108 atoms whose images lie 9.4 Å apart. There, at one mean-value k-point, away from Γ, VASP relaxed twelve defect structures with PBEsol, and then, with r²SCAN, the best at each charge that the defect held. A relaxation stops, often at its first step in the second functional, once it is predicted to gain under 4 meV more in the first or 8 meV in the second, and that gain is counted. One that runs out of steps may have up to 50 meV left. The size correction (after Kumagai and Oba) uses a static permittivity of 6.7. Of two sites it is on the one that is lowest at a charge of +1, by 0.47 eV in PBEsol. Its other charges were started only there, and on another site its levels may differ.", "VASP then ran HSE06 on three of the defect's structures and on the perfect cell, with the atoms held. Those are the states that were stable in r²SCAN or might become so, and the hybrid hasn't tested any other charge. The valence-band top is the perfect cell's highest level, moved by r²SCAN's step from its k-point to the true top, and the gap of 5.7 eV is HSE06's by our DFT code. These values leave out spin–orbit coupling, which hardly changes the ground state's gap.", "This Ba has its usual valence at a charge of +1, so at −1 the last electrons may be trapped on the host's atoms beside it. Only the nearest neighbours are listed, so longer bonds may be left out.", "The remaining notes are on the crystal's structure and ground state.", "The gap in r²SCAN is typically 20 to 30% too narrow, by our tests."], "caution": "Some of these results are doubtful; see the notes after them.", "structure": {"cell": {"a": 8.332, "c": 24.115}, "sites": [["Rb", "3a", 0, 0, 0], ["Rb", "3b", 0, 0, 0.5], ["Sn", "6c", 0, 0, 0.1493], ["Sn", "6c", 0, 0, 0.3443], ["P", "18f", 0.0017, 0.2894, 0.2505], ["O", "18f", 0.0299, 0.8265, 0.0955], ["O", "18f", 0.0392, 0.2174, 0.1965], ["O", "18f", 0.0743, 0.8557, 0.3964], ["O", "18f", 0.0896, 0.8593, 0.7042]], "relaxed_in": "r²SCAN", "starting_structure": "a measured one from the Crystallography Open Database"}, "values": {"host_band_gap_eV": 5.7, "stable_charges": null, "transition_levels": [{"charges": "+1/-1", "above_valence_band_eV": null, "below_conduction_band_eV": null}]}, "ground_state": {"method": "r²SCAN", "program": "our DFT code", "energy_above_hull_meV_per_atom": 0, "magnetic_order": "none"}, "notes_on_the_results": {"notes": ["As the Fermi level rises through the gap, the defect's charge seems to go from +1 to −1. (+1/−1) isn't settled: at a charge of 0, the study in r²SCAN, with self-interaction taken out, traps its electron, and the hybrid binds it less than that study does, and by under 0.6 eV if at all, on a structure from that study. Whatever that state's energy, the charges +1 and −1 cross 4.91 eV above the valence-band top and 0.79 eV below the conduction-band bottom, so the donor level is at least that deep. The charge of −1 may not be stable at all, since the state at a charge of 0 may lie lower.", "Counting from the valence-band top, the study from r²SCAN's energies, in the same gap, has (+1/0) at 4.34 eV; (0/−1) unsettled at 5.53 eV. That study's energy at a charge of 0 isn't plain r²SCAN's, whose self-interaction tends to spread a carrier. The trapped electron's energy is taken from its orbital, as calculated in the same structure without that carrier. Not all of that study's levels are settled.", "At a charge of +1, it has 12 O at 2.73 to 3.23 Å, where Rb had 12 O at 2.80 to 3.28 Å. At a charge of −1, it has 12 O at 2.63 to 3.40 Å, where Rb had 12 O at 2.80 to 3.28 Å, and 3 O atoms have moved 0.6 to 0.7 Å off their sites.", "With self-interaction taken out, the study in r²SCAN traps an electron 1.36 eV from the conduction-band bottom, at a charge of 0. Methods can differ by half an eV or more on such a carrier, even on one structure.", "These further numbers aren't settled. A state at a charge of 0 isn't counted, since a carrier is bound less than in r²SCAN with its self-interaction taken out. If it is counted, then by HSE06's own states, at +1, 0 and −1, the metastable (+1/0) lies 0.53 eV below the conduction-band bottom.", "HSE06 often makes so wide a gap too narrow, by a few tenths of an eV or, in the widest, by over 2 eV, so levels may lie further from one edge or both than is given, and one just inside the true gap may be missed."], "on_the_method": {"known_error": "Twenty donors' levels were 0.13 eV from measured ones on average, but the eight deeper than 0.1 eV were 0.3 off and the worst 1.2."}}, "run_times": {"this_property": ["Our DFT code, r²SCAN single point (36 atoms, 25 k-points): 11 s on 4 vCPUs (AMD EPYC).", "Our DFT code, HSE06 single point (36 atoms, 16 k-points): 59 s on 16 vCPUs (AMD EPYC).", "Our DFT code, r²SCAN single point with band energies (36 atoms, 50 k-points, bands at 4 k-points): 9 s on 16 vCPUs (AMD EPYC).", "Our DFT code, r²SCAN DFPT Γ-point phonons, permittivity and Born charges with their ground state (36 atoms, 25 k-points, further k-points of its own for the field's response): 83 s on 16 vCPUs (AMD EPYC).", "pydefect, finite-size charge corrections, 17 runs: 2 to 5 s each on 4 vCPUs, summing to 50 s.", "Its runs, timed or not, include those on the perfect crystal, and the semilocal search for the defect's structures."]}}